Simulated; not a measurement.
{"formula": "CdSnAs2", "space_group": "I-42d", "property": "relaxed structure and ground state", "method": {"name": "LAK", "program": "VASP 6.6.1", "in_general": "The crystal is relaxed with density functional theory in VASP, a plane-wave PAW code, using LAK, a meta-GGA functional, with spin. DFT starts from a learned potential's guess (PET-MAD or PET-OMat) where that lies near the starting structure, and from the starting structure too where the guess goes far. A few collinear magnetic orders are tried wherever a moment survives, and the relaxation keeps the starting symmetry unless such an order lowers it. All this is at 0 K, for perfectly ordered crystals, without zero-point energy, spin–orbit coupling, a Hubbard U or long-range dispersion forces. VASP gives the energies, forces and stresses, and our own optimiser moves the atoms and the cell, with the stress corrected for the finite cutoff."}, "values": {"volume_Å3_per_atom": 30.15, "density_g_per_cm3": 5.25, "formation_energy_eV_per_atom": -0.215, "band_gap_eV": 0.0, "magnetic_order": "none"}, "structure": {"cell": {"a": 6.271, "c": 12.268}, "sites": [["Cd", "4a", 0, 0, 0], ["Sn", "4b", 0, 0, 0.5], ["As", "8d", 0.2566, 0.25, 0.125]], "relaxed_in": "LAK", "starting_structure": "a calculated one from the Materials Project", "before_relaxation": {"space_group": "I-42d", "cell": {"a": 6.146, "c": 12.042}, "sites": [["Cd", "4a", 0, 0, 0], ["Sn", "4b", 0, 0, 0.5], ["As", "8d", 0.2546, 0.25, 0.125]]}}, "notes_on_the_results": {"notes": ["Relaxed CdSnAs₂: space group I-42d, 8 atoms in the primitive cell, 30.15 Å³ per atom, 5.25 g/cm³", "Neighbours: Cd has 4 As at 2.72 Å [CdAs₄ tetrahedron]. Sn has 4 As at 2.67 Å [SnAs₄ tetrahedron]. As has 2 Sn at 2.67 Å and 2 Cd at 2.72 Å.", "Formation energy: −0.215 eV per atom, from hcp Cd (space group P6_3/mmc), grey Sn (space group Fd-3m) and grey As (space group R-3m).", "Magnetism: no moments survive from a start with parallel spins.", "Band gap (LAK): none, or under 0.05 eV, as the valence and conduction bands touch or nearly do. They are at most 0.01 eV apart, and the search goes no further. The density of states at the Fermi level, averaged over about 0.1 eV, is under 0.02 per eV per atom."]}, "run_times": {"this_calculation": ["VASP, LAK single point, 2 runs (8 atoms): 91 s (3×3×3 k-mesh, spin-polarised, light settings) and 3.1 min (200 k-points) on 4 vCPUs (AMD EPYC).", "The learned potential PET-OMat, finite-difference Hessian to precondition DFT's relaxation, 2 runs (8 atoms): 7 to 11 s each on 4 vCPUs (AMD EPYC).", "VASP, LAK relaxation, 2 runs (8 atoms, 75 k-points): 2.7 min (3 steps) and 3.0 min (4 steps) on 16 vCPUs (AMD EPYC).", "VASP, LAK single point with band energies (8 atoms, 200 k-points, bands at 268 k-points): 8.9 min on 16 vCPUs (AMD EPYC).", "Together these used 4.2 vCPU-hours."]}}